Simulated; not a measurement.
{"formula": "Cu2PdGe", "space_group": "I-4m2", "property": "relaxed structure and formation energy", "method": {"name": "r²SCAN", "program": "dft", "known_error": "On alloys and other crystals with few anions or none in our tests, it missed measured formation enthalpies by 0.05 eV per atom and volumes by 1.5% on average. Its competing phases and elements may have used any of our builds. Put on one zero, their energies agreed within 0.13 meV per atom in nine of ten, but about one magnetic run in fifty ended in another state."}, "notes": ["A learned potential took the relaxation's first steps, and DFT finished it. No distortion of lower symmetry was looked for, except any that an order of spins or orbitals brings, so the crystal may be unstable against one.", "The hull is built from a list of measured and predicted phases of these elements, in the same method. Most of those were relaxed by a learned potential and then loosely by DFT, which in a few left the potential's cell as it was.", "In our tests the cohesive energies of 22 transition metals missed by 0.4 eV per atom on average, and a compound carries its elements' errors in proportion.", "The states at the Fermi level are averaged over about 0.1 eV.", "A label such as Cu1 counts that element's sites, in the structure's order.", "The formation energy is relative to fcc Cu, fcc Pd (ferromagnetic in r²SCAN, unlike the real metal; the moments lower that metal by about 10 meV per Pd atom) and diamond Ge.", "Our list of phases has no other structure of this formula, so none was compared."], "values": {"formation_energy_eV_per_atom": -0.132, "energy_above_hull_meV_per_atom": 77, "cohesive_energy_eV_per_atom": 4.07, "band_gap_eV": 0.0, "states_at_fermi_level_per_eV_per_atom": 0.4, "unenhanced_sommerfeld_coefficient_mJ_per_K2_per_mol_of_atoms": 0.93, "density_g_per_cm3": 9.64, "volume_Å3_per_atom": 13.19, "magnetic_order": "none", "dimensions_of_bonding": 3, "is_polar": false, "nearest_neighbours_Å": {"Cu–Ge": 2.65, "Cu–Pd": 2.65}, "neighbours": {"Cu1": "4 Pd at 2.65 Å, 4 Cu at 2.65 Å and 4 Ge at 2.65 Å [cuboctahedron]", "Cu2": "4 Ge at 2.65 Å, 4 Cu at 2.65 Å and 4 Pd at 2.65 Å [cuboctahedron]", "Pd": "8 Cu at 2.65 Å and 4 Ge at 2.65 Å [cuboctahedron]", "Ge": "8 Cu at 2.65 Å and 4 Pd at 2.65 Å [cuboctahedron]"}, "shortest_distances_of_other_pairs_Å": {"Pd–Pd": 3.75, "Ge–Ge": 3.75}, "lowest_mixture_of_other_formulas": [{"formula": "PdGe", "space_group": "Pnma", "share_of_atoms": 0.5, "formation_energy_eV_per_atom": -0.418, "structure_is_from": "the Materials Project"}, {"formula": "Cu", "share_of_atoms": 0.5}], "energy_above_that_mixture_meV_per_atom": 77}, "structure": {"cell": {"a": 3.749, "c": 7.505}, "sites": [["Cu", "2a", 0, 0, 0], ["Cu", "2c", 0, 0.5, 0.25], ["Pd", "2b", 0, 0, 0.5], ["Ge", "2d", 0, 0.5, 0.75]], "relaxed_in": "r²SCAN", "before_relaxation": {"source": "a calculated one from the Alexandria database", "space_group": "Imm2", "cell": {"a": 3.67, "b": 3.877, "c": 7.695}, "sites": [["Cu", "2a", 0, 0, 0], ["Cu", "2b", 0, 0.5, 0.2442], ["Pd", "2a", 0, 0, 0.4875], ["Ge", "2b", 0, 0.5, 0.7412]]}}, "notes_on_the_results": {"notes": ["The crystal's relaxation began in space group Imm2 with 4 atoms in the primitive cell, and ended within 0.03 Å of the higher symmetry of space group I-4m2.", "No lower state came from starting with parallel or opposed spins."]}, "run_times": {"relaxation_and_ground_state": ["The learned potential PET-MAD, first guess at the structure, which DFT may not use (4 atoms): 13 s on 4 vCPUs (AMD EPYC).", "r²SCAN single point, 9 runs: from 6 s (4 atoms, 600 k-points, light settings) to 35 s (8 atoms, 300 k-points, spin-polarised, light settings) on 4 vCPUs (AMD EPYC), summing to 2.2 min.", "r²SCAN relaxation (4 atoms, 720 k-points, 8 steps): 22 s on 4 vCPUs (AMD EPYC).", "r²SCAN relaxation (4 atoms, 3,888 k-points, 6 steps): 18 s on 16 vCPUs (AMD EPYC).", "r²SCAN single point with band energies (4 atoms, 864 k-points, bands at 605 k-points): 19 s on 4 vCPUs (AMD EPYC).", "Together these used 17 vCPU-minutes."]}}